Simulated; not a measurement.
{"formula": "Y2ZrGe2", "space_group": "P4/mbm", "property": "Bader charges", "method": {"name": "r²SCAN, with Bader's analysis of the density", "program": "our DFT code", "known_error": "In our tests on over 100 crystals, our DFT code's and VASP's mean charges of an element differed by 0.01 e in the median, and by about 0.3 e at most, in perchlorates, where our DFT code's match a calculation with all the electrons."}, "notes": ["A Bader charge is not an oxidation state: in a salt it's usually smaller, and in an alloy it also counts how the atoms share the space.", "Our own script averages the atoms' charges, and gives any maximum of the density on a bond between two like atoms of a non-metal or metalloid to those atoms.", "Electrons between the atoms, as in an electride, count as an atom's unless the density has a maximum there.", "The remaining notes are on the crystal's structure and ground state.", "r²SCAN can give a metal moments that are too large, or that the real one lacks, and can choose the wrong order."], "values": {"mean_charges_e": {"Y": 1.52, "Zr": 0.52, "Ge": -1.78}, "mean_basin_volumes_Å3": {"Y": 16.9, "Zr": 24.2, "Ge": 28.5}}, "structure": {"cell": {"a": 7.378, "c": 4.22}, "sites": [["Y", "4g", 0.1763, 0.6763, 0], ["Zr", "2b", 0, 0, 0.5], ["Ge", "4h", 0.375, 0.875, 0.5]], "relaxed_in": "r²SCAN", "starting_structure": "a calculated one from the Alexandria database"}, "ground_state": {"method": "r²SCAN", "program": "our DFT code", "energy_above_hull_meV_per_atom": 99, "magnetic_order": "antiferromagnetic"}, "run_times": {"this_property": ["Our DFT code, r²SCAN single point with Bader charges (20 atoms, 192 k-points, spin-polarised): 33 s on 16 vCPUs (AMD EPYC)."]}}